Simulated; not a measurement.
{"formula": "CuGaTe2", "space_group": "I-42d", "property": "the elastic constants, and the bulk, shear and Young's moduli", "method": {"name": "small strains, starting from the crystal as relaxed in r²SCAN+D3", "program": "our DFT code", "run_in": "r²SCAN+D3", "as_run": ["Our DFT code strained the relaxed crystal, in r²SCAN+D3."], "in_general": "The cell is strained slightly along each independent direction, its atoms are relaxed, and the elastic constants are read from the stresses, in the ground state's own method and magnetic order. The moduli are Hill's means for a dense polycrystal at 0 K. They say how a perfect crystal gives at first, and nothing of when it yields or breaks. Our DFT code, VASP or ABINIT gives the forces and stresses, and our own scripts fit the constants to them. Outside our DFT code they also relax the atoms, and they correct VASP's stress for its cutoff."}, "notes": ["Our DFT code strained the relaxed crystal, in r²SCAN+D3."], "structure": {"cell": {"a": 5.995, "c": 11.945}, "sites": [["Cu", "4a", 0, 0, 0], ["Ga", "4b", 0, 0, 0.5], ["Te", "8d", 0.2385, 0.25, 0.125]], "relaxed_in": "r²SCAN+D3", "starting_structure": "a calculated one from the Materials Project"}, "values": {"bulk_modulus_in_GPa": 58, "shear_modulus_in_GPa": 29, "Young's_modulus_in_GPa": 74}, "notes_on_the_results": {"notes": ["Elastic constants in GPa (atoms relaxed under strains of about 1%, x along a and y in the plane of a and b): C₁₁ = 82.1, C₁₂ = 45.3, C₁₃ = 45.4, C₃₃ = 81.8, C₄₄ = 38.5, C₆₆ = 38.9.", "A polycrystal, by Hill's mean: bulk modulus 57.6 GPa, shear modulus 28.6 GPa, Young's modulus 73.7 GPa, Poisson's ratio 0.29."]}, "run_times": {"this_calculation": ["Our DFT code, r²SCAN+D3 relaxation in a fixed cell for the elastic constants, 4 runs (8 atoms, 245 k-points): from 40 s (5 steps) to 69 s (6 steps) on 16 vCPUs (AMD EPYC), summing to 3.4 min."]}}